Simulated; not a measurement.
{"film": "amorphous In–Ga oxide (In:Ga = 3:1)", "defect": "one added H", "method": "Plane-wave PAW DFT in VASP 6.6.1, with the potentials In_d, Ga_d_GW, Zn, O and H, at 450 eV, in a periodic amorphous cell of about 72 metal atoms, made self-consistent at the one k-point (¼, ¼, ¼). Each run begins with a rough one in PBEsol, which in a charged cell gives a BRMIX warning, as it starts from neutral atoms. Every run is a single point at a structure that r²SCAN relaxed in our DFT code, in a cell that a learned potential had quenched. A defect's structure is a minimum from a search about one site. It needn't be the lowest there, nor its charge the stable one. The cell has one defect for about 100 O, and a uniform background cancels any charge. Its O are matched to the perfect film's by the least movement, which also names any vacant site, and a distance from the defect is from the nearest of that site and its H. r²SCAN and LAK are meta-GGAs, and HSE06 is a screened hybrid. A shift is a core electron's binding energy, as XPS sees it, less its element's mean in the perfect cell. An initial-state shift has no hole, and is that of the depth of r²SCAN's 1s level, for the metals too. A shift with the hole comes from the cost in total energy of taking an electron from one atom's O 1s, In 3d, Ga 2p or Zn 2p shell and out of the cell, while the valence electrons relax, without spin, and the atoms and the other core electrons are held. That cost less the 1s level's depth is set against its mean over eight O, or two atoms of that metal, drawn at random from the perfect cell, and the difference is added to the initial-state shift. A defect's cell is aligned with the perfect one on the levels of the half of the atoms that lie furthest from the defect. The atoms described are any hydroxyl's O, the nearest metal to any H on metal and, where electrons are trapped, the nearby metal or pair of metals whose spheres gain most s electrons in r²SCAN. Beside an H, those must also match the metals that hold the electrons in our DFT code. If that leaves no O or no metal, the most changed one is added, which is that within 4 Å whose 1s level the defect moves most, up or down. In, Ga and Zn count as bonded to O within 2.65, 2.35 and 2.5 Å, and to H within 2.45, 2.2 and 2.25, and H to O within 1.3.", "film's_making": "The film is modelled by 8 cubic, periodic and stoichiometric cells of 180 atoms, with no surface and no hydrogen of their own. A learned potential cooled each from a melt, at 10 K/ps from 1,900 to 700 K, at no pressure. r²SCAN relaxed the cells to zero pressure, though a cube keeps a shear stress of about 1 GPa, and aged them: it put a vacancy (neutral, and +2) or a proton at each O, or a hydride beside each metal atom, relaxed, undid that and relaxed again, and kept any form that was over 0.04 eV lower with no O–O or metal–metal bond. A wider search can still find lower ones. A sputtered or ALD film isn't made so, and its structure may differ.", "known_errors": "An initial-state shift can have the wrong sign beside a defect: in our first 450 or so defects, r²SCAN's hole added 0.4 to 1.0 eV at a hydroxyl, and took 0.3 to 1.0 eV from a metal with trapped electrons, 0.2 ± 0.1 from a hydride's metal and 0.1 ± 0.2 from an O beside a vacancy. Beside a charged defect that was alone, with no free carriers, the shifts would be roughly 0.2 eV higher for each positive charge and lower for each negative one, which can be 100% of them, and that isn't added. The few drawn atoms leave the zero of the shifts with a hole unsure by about 0.04 eV, or 8% of a shift of 0.5 eV. In five defects' cells, a cutoff of 600 eV or four k-points moved r²SCAN's shifts by at most 0.01 eV, or 2% of their mean size. Between gases, such shifts were within about 5% of those of PySCF with all electrons, though each metal had only two or three gases. No larger cell was tried, and no second code has repeated a film.", "lab_check": "Against hydroxyls' measured O 1s shifts in eight crystalline hydroxides and oxyhydroxides, r²SCAN's were 14% (0.16 eV) off on average, mostly too small, which passes our bar of 25%. LAK's and HSE06's were 12% off. In amorphous InGaZnO₄, ZnGa₂O₄ and ZnAl₂O₄, seven separations of O 1s from a metal's line, less the same in that metal's own oxide, were 92% (0.23 eV) off in r²SCAN, which misses that bar, though the sources themselves scatter by 0.1 to 0.3 eV. The shifts of metal–metal bonds in GaSe and InSe had the right sign and were 33% too small, but are too few for a test. No shift at a vacancy or a hydride was checked.", "series": "XPS shifts: added H atoms in amorphous In–Ga oxide (In:Ga = 3:1)", "cell": {"name": "cell 4, site 122", "atoms_with_no_defect": "In54 Ga18 O108", "side_Å": 13.26, "film's_density_g/cm³": 6.51}, "charge": "+1", "hydrogen_is": "a hydroxyl", "atoms_within_4_Å_of_the_defect_or_described_below,_by_their_numbers_in_this_cell,_xyz_in_Å": "H 180: 0.00 0.00 0.00; O 169: -0.33 -0.94 -0.10; O 154: 0.29 1.64 0.17; In 45: -1.55 -0.66 -1.83; In 7: -1.09 -1.42 2.02; In 14: 1.29 -2.06 -1.23; O 136: 2.33 -0.32 -1.50; O 163: -1.96 0.48 1.96; O 150: 0.68 -0.18 2.73; O 74: -0.37 0.84 -2.72; In 31: 1.68 1.51 1.82; In 37: -1.49 2.40 1.13; Ga 59: 0.87 2.95 -1.00; O 109: -3.27 0.06 -0.92; O 152: 2.72 -2.36 0.31; O 162: 3.44 0.89 0.74; O 99: -0.41 -2.50 -2.60; O 178: 0.36 -2.94 2.17; Ga 62: 3.70 -0.81 -0.09; O 75: -0.03 2.49 2.87; O 122: -2.69 2.70 -0.57; In 8: 1.86 0.64 -3.31; Ga 71: -3.71 -1.38 0.02; O 82: 2.25 2.45 -2.17", "about_this_form": ["The film doesn't go back once this defect is undone, so its changes include a lasting rearrangement."], "atoms": [{"line": "O 1s of atom 169", "is": "a hydroxyl's O", "neighbours_(and_how_many_O_each_metal_has)": "In at 2.13 Å (6 O), In at 2.27 Å (6 O), In at 2.30 Å (6 O); H at 1.003 Å", "from_the_defect_Å": 1.0, "in_the_perfect_film": "In at 2.03 Å (5 O), In at 2.10 Å (6 O), In at 2.10 Å (6 O)", "moved_from_there_Å": 0.37, "initial-state_shift_in_r²SCAN_eV": 1.05, "of_which_the_change_from_the_perfect_film_eV": 1.7, "shift_with_the_hole_eV": {"r²SCAN": 1.54, "LAK": 1.66, "HSE06": 1.56}}, {"line": "In 3d of atom 14", "is": "the most changed metal within 4 Å", "neighbours": "O at 2.05, 2.11, 2.12, 2.20, 2.23 and 2.27 Å; nearest metal Ga at 2.85 Å", "from_the_defect_Å": 2.73, "in_the_perfect_film": "O at 2.08, 2.10, 2.15, 2.19, 2.21 and 2.34 Å; nearest metal Ga at 2.83 Å", "moved_from_there_Å": 0.26, "initial-state_shift_in_r²SCAN_eV": -0.55, "of_which_the_change_from_the_perfect_film_eV": 0.36, "shift_with_the_hole_eV": {"r²SCAN": -0.44, "LAK": -0.45, "HSE06": -0.46}}], "other_atoms_within_4_Å": {"columns": "the atom (and its neighbours), its distance from the defect in Å, its initial-state shift in r²SCAN, and the change in that from the perfect film, in eV", "rows": ["O 154 (In2Ga, was In3Ga) 1.68 0.27 -0.25", "In 45 (6 O, was 5 O) 2.49 0.29 0.33", "In 7 (6 O) 2.70 0.23 0.31", "O 136 (In2Ga) 2.78 -0.59 0.14", "O 163 (In3) 2.81 -0.28 -0.03", "O 150 (In4) 2.82 0.33 -0.13", "O 74 (In3) 2.87 0.33 0.23", "In 31 (5 O) 2.90 0.37 -0.20", "In 37 (6 O) 3.04 -0.10 -0.18", "Ga 59 (4 O) 3.23 0.20 -0.07", "O 109 (In2Ga) 3.39 0.12 0.12", "O 152 (InGa2) 3.61 -0.47 0.18", "O 162 (In2Ga) 3.63 0.42 -0.04", "O 99 (In3Ga, was In2Ga) 3.63 0.55 0.90", "O 178 (In2Ga) 3.67 0.07 0.18", "Ga 62 (5 O) 3.78 -0.14 0.10", "O 75 (In4) 3.80 0.31 -0.20", "O 122 (In2Ga, was In3Ga) 3.85 -0.07 -0.58", "In 8 (6 O) 3.86 0.17 -0.01", "Ga 71 (4 O) 3.96 0.36 0.30", "O 82 (In3Ga) 3.97 0.17 -0.04"]}, "initial-state_shifts_in_r²SCAN_of_the_cell's_107_O_other_than_a_hydroxyl's": {"mean_change_from_the_perfect_film_of_the_13_within_4_Å_eV": 0.04, "greatest_eV": {"here": 0.78, "at_the_same_sites_in_the_perfect_film": 0.73}, "number_over_+0.8_eV": {"here": 0, "at_the_same_sites_in_the_perfect_film": 0}}, "rough_addition_to_the_shifts_beside_the_defect_if_it_were_alone,_with_no_background_or_free_carriers,_as_a_point_charge_in_the_film's_calculated_static_permittivity_eV": 0.17, "mean_seconds_for_one_hole_on_16_vCPUs,_with_the_last_two_starting_from_r²SCAN's_orbitals": {"the start in PBEsol": 223, "r²SCAN": 308, "LAK": 462, "HSE06": 2273}, "run_times": ["r²SCAN ground state, with core levels and field gradients, in VASP, 2 runs (180 to 181 atoms): 423 to 552 s each on 16 vCPUs (AMD EPYC).", "single points with a core hole in r²SCAN, then LAK, then HSE06, in VASP, 2 runs (181 atoms): 3,039 to 3,499 s each on 16 vCPUs (AMD EPYC, Intel Xeon).", "LAK ground state, with core levels and field gradients, in VASP (181 atoms): 1,227 s on 16 vCPUs (AMD EPYC).", "HSE06 ground state, with core levels and field gradients, in VASP (181 atoms): 1,800 s on 16 vCPUs (Intel Xeon)."]}